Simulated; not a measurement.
{"material": "Co(0001) on LaOCl(001) (matlockite structure)", "family": "metal films on oxides and halides", "design": {"metal": "Co(0001)", "substrate": "LaOCl(001)"}, "interface": "Co(0001) on LaOCl(001) (matlockite structure)", "metal_structure": "hcp", "model": "A clean film on a clean face, at 0 K. It is strained to a common cell with at least six of its atoms to a layer, and never to a smaller one or a multiple of that, even where the two lattices match, so it usually meets the face at many different sites. The work of adhesion is the work to part them, or twice the metal's surface energy if that is less. The contact angle follows from it by the Young–Dupré equation.", "method": "r²SCAN+rVV10 with PAW at 450 eV, in the DFT code. The learned potential PET-MAD searched for the face's reconstruction and the film's placing, and DFT relaxed the lowest that it found, with the ceramic's lower half held and the film's outer layers rigid. There is no dipole correction. Each material's crystal and surface energy, and an insulator's band edges, were calculated once beforehand, and aren't among this design's timed runs.", "check_against_measurements": {"summary": "The work of adhesion was compared with published wetting, mostly read at second hand (Harding 1970, Ogino 1973, Li 1992, Gladkikh 2015, and others). Nearly all is of liquid drops, whose works were divided by 0.78, the median ratio of the liquids' measured tensions to the calculated surface energies. On 46 pairs, changes were 0.73 J/m² off, against 0.84 for predicting none, but changes of substrate alone were no better than predicting none, and Fe, Co and Ni on silica came out about 1 J/m² too low. So the least change is supported only for a change of metal. A single contact angle, fitted to all pairs, does better, at 0.60. Pairs that reacted in the laboratory were left out, though some are allowed here, such as Ti on MgO. The angle was not scored, and the height and the barrier are unchecked. Three pairs that were found later, on Y₂O₃ and BaTiO₃, were missed by 0.4 to 0.6 J/m², and leave those figures nearly as they are. Only 16 of the listed crystals were compared, so the rest are unchecked, as are films of Sb, Bi and compounds.", "properties": {"work of adhesion": {"bar": "missed, with an error in a change of 0.73 J/m² where at most 0.45 was allowed, and 73% of signs right where 80% were needed", "least_change_taken_as_resolved": "0.8 J/m²"}}, "failed": {"a work of adhesion's change between two substrates": "an error in a change of 0.68 J/m², against a bar of 0.45 and 0.60 for predicting no change"}}, "known_limit": "The work to part is the strained film's, while the metal's surface energy is the unstrained one. The contact angle, the cap on the work of adhesion and any interface energy therefore mix the two, and may be biased where the strain changes the film's area by over 5%, as it does in this cell. The size of that bias wasn't calculated.", "warnings": ["The pair was screened for reactions by a potential with no spin, which can miss this metal's."], "work_of_adhesion_J_per_m2": 0.57, "work_to_part_J_per_m2": 0.57, "work_to_part_before_sides_relax_J_per_m2": 0.64, "work_to_part_by_PET_MAD_J_per_m2": 0.53, "given_back_as_sides_relax_J_per_m2": {"film": 0.03, "ceramic": 0.04}, "contact_angle_degrees": 141, "metal_surface_energy_J_per_m2": 2.55, "ceramic_surface_energy_mean_of_both_faces_J_per_m2": 0.38, "first_layer_above_highest_ceramic_atom_angstrom": 2.31, "first_layer_to_nearest_ceramic_atom": {"Co–Cl": {"least_angstrom": 2.42, "mean_angstrom": 2.86, "film_atoms": 15, "film_atoms_near_the_least": 6, "near_means_within_angstrom": 0.35}, "Co–La": {"least_angstrom": 3.71, "mean_angstrom": 3.95, "film_atoms": 15, "film_atoms_near_the_least": 10, "near_means_within_angstrom": 0.35}, "Co–O": {"least_angstrom": 4.81, "mean_angstrom": 4.95, "film_atoms": 15, "film_atoms_near_the_least": 15, "near_means_within_angstrom": 0.35}}, "in_the_top_angstrom_of_a_cell_of_the_bare_face": "1 Cl", "area_angstrom2": 84.1, "film_principal_strains": [0.0525, 0.0128], "angle_as_laid_between_film_shortest_in_plane_bond_and_face_shortest_repeat_degrees": 12.5, "k_mesh": [3, 3, 1], "electron_barrier_with_HSE06_edges_eV": 1.68, "ceramic_HSE06_gap_on_its_mesh_eV": 5.64, "barrier_range_over_the_middle_atoms_eV": 0.09, "barrier_definition": "The bulk's HSE06 conduction edge, lined up on the electrostatic potential at the slab's middle atoms, less the slab's r²SCAN+rVV10 Fermi level. The range is the span of those atoms' line-ups. That span is between single sites of a thin, relaxed slab, and isn't the mean's error. In 173 test designs the innermost atoms alone moved the mean by at most about 0.25 eV.", "bulk_HSE06_and_r2SCAN_edges_seconds_on_16_CPUs": 13, "crystals": ["LaOCl is indexed in P4/nmm, with a = 4.102 Å, c = 6.897 Å, as DFT relaxed it. It started from the Crystallography Open Database's entry 2101549, which PET-MAD relaxed first."], "structure_relaxed_by_PET_MAD": {"cell_angstrom": [[4.102, 8.203, 0.0], [-8.203, 4.102, 0.0], [0.0, 0.0, 30.886]], "elements": ["Cl", "Cl", "Cl", "Cl", "Cl", "La", "La", "La", "La", "La", "O", "O", "O", "O", "O", "O", "O", "O", "O", "O", "La", "La", "La", "La", "La", "Cl", "Cl", "Cl", "Cl", "Cl", "Cl", "Cl", "Cl", "Cl", "Cl", "La", "La", "La", "La", "La", "O", "O", "O", "O", "O", "O", "O", "O", "O", "O", "La", "La", "La", "La", "La", "Cl", "Cl", "Cl", "Cl", "Cl", "Co", "Co", "Co", "Co", "Co", "Co", "Co", "Co", "Co", "Co", "Co", "Co", "Co", "Co", "Co", "Co", "Co", "Co", "Co", "Co", "Co", "Co", "Co", "Co", "Co", "Co", "Co", "Co", "Co", "Co", "Co", "Co", "Co", "Co", "Co", "Co", "Co", "Co", "Co", "Co", "Co", "Co", "Co", "Co", "Co", "Co", "Co", "Co", "Co", "Co", "Co", "Co", "Co", "Co", "Co", "Co", "Co", "Co", "Co", "Co"], "positions_angstrom": [[-2.052, 4.1, 5.5], [-2.052, 8.202, 5.5], [-6.153, 4.1, 5.5], [2.05, 4.1, 5.5], [2.05, 8.202, 5.5], [-4.103, 6.151, 6.896], [-4.103, 10.253, 6.896], [-0.002, 2.05, 6.896], [-0.002, 6.151, 6.896], [-0.002, 10.253, 6.896], [-4.103, 4.1, 8.108], [-4.103, 8.202, 8.108], [4.1, 8.202, 8.108], [-0.002, 4.1, 8.108], [-0.002, 8.202, 8.108], [-2.052, 6.151, 8.108], [-2.052, 10.253, 8.108], [-6.154, 6.151, 8.108], [2.049, 6.151, 8.108], [-2.052, 2.05, 8.108], [-2.052, 4.1, 9.319], [-2.052, 8.202, 9.319], [-6.154, 4.1, 9.319], [2.049, 4.1, 9.319], [2.049, 8.202, 9.319], [-4.102, 6.152, 10.651], [-4.102, 10.254, 10.651], [0.0, 2.051, 10.651], [0.0, 6.152, 10.651], [-4.102, 2.051, 10.651], [-2.031, 4.088, 12.498], [-2.03, 8.215, 12.514], [-6.155, 4.077, 12.508], [2.087, 4.103, 12.507], [2.069, 8.169, 12.516], [-4.078, 6.142, 13.823], [-4.074, 10.234, 13.878], [0.037, 2.018, 13.829], [0.051, 6.15, 13.834], [0.015, 10.218, 13.832], [-4.088, 4.066, 15.016], [-4.071, 8.183, 15.096], [4.136, 8.176, 15.106], [0.059, 4.095, 15.019], [0.038, 8.186, 15.148], [-2.004, 6.153, 15.012], [-2.014, 10.229, 15.135], [-6.116, 6.13, 15.073], [2.086, 6.136, 15.145], [-2.025, 2.007, 15.024], [-2.013, 4.082, 16.182], [-2.021, 8.168, 16.317], [-6.117, 4.098, 16.305], [2.08, 4.062, 16.31], [2.09, 8.195, 16.332], [-3.963, 6.018, 17.439], [-4.045, 10.18, 17.632], [-0.041, 2.126, 17.433], [-0.179, 5.993, 17.648], [0.237, 10.438, 17.671], [-3.632, 5.605, 19.586], [-4.46, 7.988, 19.69], [-6.827, 8.524, 19.688], [-9.31, 9.091, 19.582], [-2.788, 9.961, 19.589], [-5.232, 10.513, 19.584], [-7.663, 11.019, 19.578], [-1.996, 7.552, 19.681], [-1.234, 11.927, 19.681], [-3.599, 12.425, 19.691], [-6.058, 12.891, 19.684], [-0.326, 9.336, 19.58], [-1.963, 14.334, 19.679], [-4.394, 14.827, 19.583], [-6.888, 15.396, 19.583], [-2.202, 5.992, 21.46], [-3.025, 8.511, 21.496], [-5.482, 9.059, 21.496], [-7.966, 9.58, 21.5], [-1.395, 10.369, 21.452], [-3.848, 10.965, 21.504], [-6.314, 11.452, 21.451], [-8.744, 12.047, 21.456], [0.272, 12.317, 21.466], [-2.213, 12.864, 21.515], [-4.689, 13.438, 21.507], [-7.145, 13.974, 21.493], [-4.653, 6.565, 21.505], [-7.156, 7.123, 21.503], [-5.514, 15.878, 21.41], [-3.594, 5.564, 23.383], [-4.414, 8.025, 23.383], [-6.875, 8.572, 23.383], [-9.336, 9.119, 23.383], [-2.774, 9.939, 23.383], [-5.235, 10.486, 23.383], [-7.696, 11.033, 23.383], [-1.953, 7.478, 23.383], [-1.133, 11.853, 23.383], [-3.594, 12.4, 23.383], [-6.055, 12.947, 23.383], [-0.313, 9.392, 23.383], [-1.953, 14.314, 23.383], [-4.414, 14.861, 23.383], [-6.875, 15.408, 23.383], [-2.227, 6.02, 25.386], [-3.047, 8.481, 25.386], [-5.508, 9.028, 25.386], [-7.969, 9.575, 25.386], [-1.406, 10.395, 25.386], [-3.867, 10.942, 25.386], [-6.328, 11.489, 25.386], [-8.789, 12.036, 25.386], [0.234, 12.309, 25.386], [-2.227, 12.856, 25.386], [-4.688, 13.403, 25.386], [-7.149, 13.95, 25.386], [-4.688, 6.567, 25.386], [-7.149, 7.114, 25.386], [-5.508, 15.864, 25.386]]}, "structure_relaxed_by_DFT": {"cell_angstrom": [[4.102, 8.203, 0.0], [-8.203, 4.102, 0.0], [0.0, 0.0, 30.886]], "elements": ["Cl", "Cl", "Cl", "Cl", "Cl", "La", "La", "La", "La", "La", "O", "O", "O", "O", "O", "O", "O", "O", "O", "O", "La", "La", "La", "La", "La", "Cl", "Cl", "Cl", "Cl", "Cl", "Cl", "Cl", "Cl", "Cl", "Cl", "La", "La", "La", "La", "La", "O", "O", "O", "O", "O", "O", "O", "O", "O", "O", "La", "La", "La", "La", "La", "Cl", "Cl", "Cl", "Cl", "Cl", "Co", "Co", "Co", "Co", "Co", "Co", "Co", "Co", "Co", "Co", "Co", "Co", "Co", "Co", "Co", "Co", "Co", "Co", "Co", "Co", "Co", "Co", "Co", "Co", "Co", "Co", "Co", "Co", "Co", "Co", "Co", "Co", "Co", "Co", "Co", "Co", "Co", "Co", "Co", "Co", "Co", "Co", "Co", "Co", "Co", "Co", "Co", "Co", "Co", "Co", "Co", "Co", "Co", "Co", "Co", "Co", "Co", "Co", "Co", "Co"], "positions_angstrom": [[-2.052, 4.1, 5.5], [-2.052, 8.202, 5.5], [-6.153, 4.1, 5.5], [2.05, 4.1, 5.5], [2.05, 8.202, 5.5], [-4.103, 6.151, 6.896], [-4.103, 10.253, 6.896], [-0.002, 2.05, 6.896], [-0.002, 6.151, 6.896], [-0.002, 10.253, 6.896], [-4.103, 4.1, 8.108], [-4.103, 8.202, 8.108], [4.1, 8.202, 8.108], [-0.002, 4.1, 8.108], [-0.002, 8.202, 8.108], [-2.052, 6.151, 8.108], [-2.052, 10.253, 8.108], [-6.154, 6.151, 8.108], [2.049, 6.151, 8.108], [-2.052, 2.05, 8.108], [-2.052, 4.1, 9.319], [-2.052, 8.202, 9.319], [-6.154, 4.1, 9.319], [2.049, 4.1, 9.319], [2.049, 8.202, 9.319], [-4.102, 6.152, 10.651], [-4.102, 10.254, 10.651], [0.0, 2.051, 10.651], [0.0, 6.152, 10.651], [-4.102, 2.051, 10.651], [-2.046, 4.11, 12.447], [-2.04, 8.212, 12.449], [-6.142, 4.102, 12.45], [2.061, 4.112, 12.448], [2.052, 8.203, 12.447], [-4.081, 6.165, 13.762], [-4.087, 10.262, 13.761], [0.007, 2.06, 13.754], [0.01, 6.164, 13.762], [0.013, 10.262, 13.765], [-4.087, 4.114, 14.984], [-4.083, 8.219, 14.977], [4.113, 8.21, 14.964], [0.013, 4.117, 14.964], [0.012, 8.208, 14.993], [-2.034, 6.17, 14.975], [-2.035, 10.262, 14.988], [-6.138, 6.165, 14.958], [2.067, 6.163, 14.985], [-2.044, 2.053, 14.957], [-2.035, 4.108, 16.185], [-2.034, 8.217, 16.198], [-6.138, 4.121, 16.172], [2.063, 4.108, 16.174], [2.064, 8.207, 16.186], [-4.104, 6.19, 17.409], [-4.06, 10.291, 17.462], [-0.01, 2.053, 17.367], [-0.017, 6.091, 17.457], [0.068, 10.308, 17.448], [-3.601, 5.583, 19.726], [-4.444, 8.002, 19.808], [-6.879, 8.563, 19.812], [-9.354, 9.145, 19.771], [-2.812, 9.922, 19.73], [-5.244, 10.468, 19.708], [-7.703, 11.048, 19.699], [-1.96, 7.516, 19.84], [-1.172, 11.85, 19.811], [-3.613, 12.412, 19.814], [-6.059, 12.923, 19.848], [-0.33, 9.432, 19.718], [-1.976, 14.312, 19.826], [-4.43, 14.857, 19.71], [-6.897, 15.426, 19.775], [-2.21, 6.031, 21.671], [-3.015, 8.51, 21.676], [-5.471, 9.058, 21.666], [-7.946, 9.627, 21.643], [-1.385, 10.388, 21.654], [-3.839, 10.957, 21.639], [-6.29, 11.485, 21.662], [-8.724, 12.068, 21.652], [0.269, 12.352, 21.653], [-2.191, 12.863, 21.694], [-4.654, 13.451, 21.673], [-7.13, 13.983, 21.661], [-4.648, 6.577, 21.669], [-7.129, 7.137, 21.669], [-5.467, 15.89, 21.639], [-3.646, 5.556, 23.677], [-4.466, 8.017, 23.677], [-6.928, 8.564, 23.677], [-9.388, 9.111, 23.677], [-2.826, 9.931, 23.677], [-5.287, 10.478, 23.677], [-7.748, 11.025, 23.677], [-2.006, 7.47, 23.677], [-1.185, 11.845, 23.677], [-3.646, 12.392, 23.677], [-6.107, 12.939, 23.677], [-0.365, 9.384, 23.677], [-2.006, 14.306, 23.677], [-4.466, 14.853, 23.677], [-6.928, 15.4, 23.677], [-2.279, 6.012, 25.68], [-3.099, 8.473, 25.68], [-5.56, 9.02, 25.68], [-8.021, 9.567, 25.68], [-1.459, 10.387, 25.68], [-3.92, 10.934, 25.68], [-6.38, 11.481, 25.68], [-8.841, 12.028, 25.68], [0.182, 12.301, 25.68], [-2.279, 12.848, 25.68], [-4.74, 13.395, 25.68], [-7.201, 13.942, 25.68], [-4.74, 6.559, 25.68], [-7.201, 7.106, 25.68], [-5.56, 15.856, 25.68]]}, "run_times": ["search of a film's placings with PET-MAD (120 atoms): 99 s on 16 vCPUs (AMD EPYC).", "r²SCAN+rVV10 relaxation of a slab (120 atoms): 669 s on 60 vCPUs (Intel Xeon).", "r²SCAN+rVV10 relaxation of a slab, 4 runs (60 atoms): 28 to 947 s each on 16 vCPUs (AMD EPYC).", "r²SCAN+rVV10 levels of a slab (120 atoms): 108 s on 60 vCPUs (AMD EPYC)."]}